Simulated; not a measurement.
{"formula": "Sc2Al", "space_group": "P6_3/mmc", "property": "relaxed structure and ground state", "method": {"name": "rVV10", "program": "VASP 6.6.1", "in_general": "The crystal is relaxed with density functional theory in VASP, a plane-wave PAW code, using rVV10, a nonlocal van der Waals functional, with spin. DFT starts from a learned potential's guess (PET-MAD or PET-OMat) where that lies near the starting structure, and from the starting structure too where the guess goes far. A few collinear magnetic orders are tried wherever a moment survives, and the relaxation keeps the starting symmetry unless such an order lowers it. All this is at 0 K, for perfectly ordered crystals, without zero-point energy, spin–orbit coupling or a Hubbard U. VASP gives the energies, forces and stresses, and our own optimiser moves the atoms and the cell, with the stress corrected for the finite cutoff."}, "structure": {"cell": {"a": 4.887, "c": 6.134}, "sites": [["Sc", "2a", 0, 0, 0], ["Sc", "2c", "1/3", "2/3", 0.25], ["Al", "2d", "1/3", "2/3", 0.75]], "relaxed_in": "rVV10", "starting_structure": "a calculated one from the Materials Project", "before_relaxation": {"space_group": "P6_3/mmc", "cell": {"a": 4.893, "c": 6.161}, "sites": [["Sc", "2a", 0, 0, 0], ["Sc", "2c", "1/3", "2/3", 0.25], ["Al", "2d", "1/3", "2/3", 0.75]]}}, "values": {"volume_Å3_per_atom": 21.15, "density_g_per_cm3": 3.06, "formation_energy_eV_per_atom": -0.341, "band_gap_eV": 0.0, "magnetic_order": "none"}, "notes_on_the_results": {"notes": ["Relaxed Sc₂Al: space group P6_3/mmc, 6 atoms in the primitive cell, 21.15 Å³ per atom, 3.06 g/cm³", "Neighbours: Sc1 has 8 Sc (2 at 3.07 and 6 at 3.21 Å) and 6 Al at 3.21 Å. Sc2 has 5 Al (3 at 2.82 and 2 at 3.07 Å) and 6 Sc at 3.21 Å. Al has 11 Sc (3 at 2.82, 2 at 3.07 and 6 at 3.21 Å).", "Formation energy: −0.341 eV per atom, from hcp Sc (space group P6_3/mmc) and fcc Al (space group Fm-3m).", "Magnetism: no moments. No lower state came from starting with parallel or opposed spins.", "Band gap (rVV10): none, so it is a metal. The density of states at the Fermi level, averaged over about 0.1 eV, is 1.40 per eV per atom."]}, "run_times": {"this_calculation": ["VASP, rVV10 single point, 10 runs: from 31 s (6 atoms, 48 k-points, spin-polarised, light settings) to 3.0 min (12 atoms, 120 k-points, spin-polarised, light settings) on 16 vCPUs, summing to 14 min.", "The learned potential PET-OMat, finite-difference Hessian to precondition DFT's relaxation (6 atoms): 9 s on 4 vCPUs (AMD EPYC).", "VASP, rVV10 relaxation (6 atoms, 180 k-points, 4 steps): 2.2 min on 16 vCPUs (AMD EPYC).", "VASP, rVV10 single point with band energies (6 atoms, 448 k-points, bands at 104 k-points): 1.9 min on 16 vCPUs (AMD EPYC).", "Together these used 4.9 vCPU-hours."]}}